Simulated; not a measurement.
{"formula": "Na2AmAtO6", "space_group": "R-3", "property": "band gap", "method": {"name": "HSE06, without phonons or spin–orbit coupling", "program": "our DFT code", "known_error": "We have no test on such magnets, and in our tests on four magnetic dioxides of actinides HSE06 missed the measured gap by 0.3 eV on average."}, "notes": ["Whether the gap is direct is judged in the zone of the magnetic cell, which is twice as large as the crystal's primitive cell and folds its bands.", "With americium this gap may depend on the code: in our one test, of its diiodide, VASP's was 0.4 eV narrower than our DFT code's.", "Spin–orbit coupling, which is left out, splits a partly filled f shell, and may change this gap markedly.", "The remaining notes are on the crystal's structure and ground state.", "Nearly all the compounds of Am and At from which the hull is built are copies of like elements' compounds, so a missing competing phase is likelier than usual.", "Spin–orbit coupling, left out unless a result names it, is strong in At. In our r²SCAN tests it raised four astatides' formation energies by 0.2 eV per At atom, lowered KAtF₄'s by as much, and narrowed the astatides' gaps by up to 0.9 eV.", "A partly filled 5f shell has several states in r²SCAN, and a calculation can end in one that is up to 0.1 eV per atom above the lowest, with another gap and another ranking of the magnetic orders. In our tests against measurement, r²SCAN bound trivalent americium too weakly, by about 0.8 eV for each Am atom, and tetravalent by 0.4. So it can make americium divalent where it really isn't.", "r²SCAN puts the filled 5f levels of americium too high and the empty ones too low, so the real gap may be much wider than r²SCAN's, as it was by 1.5 to 2 eV in our tests of three dioxides.", "r²SCAN can choose the wrong magnetic order, or give one to a crystal that really has none."], "caution": "The crystal's structure or ground state is in some doubt; see the notes after the results.", "structure": {"cell": {"a": 5.782, "c": 14.486}, "sites": [["Na", "6c", 0, 0, 0.2402], ["Am", "3a", 0, 0, 0], ["At", "3b", 0, 0, 0.5], ["O", "18f", -0.0019, 0.4038, 0.2482]], "relaxed_in": "r²SCAN", "starting_structure": "a guess, made by putting other elements into another crystal's structure, with its cell estimated from like compounds, by learned potentials and a fit to DFT's volumes"}, "values": {"band_gap_eV": 1.41, "gap_type": "indirect", "least_direct_gap_eV": 1.71, "band_gap_with_spin_orbit_eV": null}, "ground_state": {"method": "r²SCAN", "program": "our DFT code", "energy_above_hull_meV_per_atom": 46, "band_gap_eV": 0.91, "band_gap_with_spin_orbit_eV": 0.69, "magnetic_order": "antiferromagnetic"}, "notes_on_the_results": {"notes": ["HSE06 with spin–orbit coupling isn't set up here for magnets. The change that the coupling makes in r²SCAN would leave a gap of 1.18 eV, but what it does to this partly filled shell there needn't hold in HSE06.", "The remaining notes are on the crystal's structure and ground state.", "The ground state's moments on americium are the spins alone, without the orbital moments that spin–orbit coupling brings. The real moments on americium, and their order, may be quite different, or they may vanish."]}, "run_times": {"this_property": ["Our DFT code, HSE06 single point with band energies, 2 runs (20 atoms, 24 k-points, bands at 6 k-points, spin-polarised): 4.7 to 6.8 min each on 16 vCPUs.", "Our DFT code, PBEsol+U single point, 2 runs (20 atoms, 12 k-points, spin-polarised): 29 to 77 s each on 4 vCPUs (Intel Xeon).", "Our DFT code, PBEsol+U search for the lowest filling of the orbitals (20 atoms, 12 k-points, spin-polarised, light settings): 3.9 min on 4 vCPUs (Intel Xeon).", "Together these used 3.5 vCPU-hours."]}}